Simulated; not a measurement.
{"property": "formation energy and charge levels of a defect in a 2D semiconductor or insulator", "host": "monolayer PtS₂ (1T)", "formula": "PtS2", "defect": "an adatom of Na", "symbol": "Na_ad", "series": ["Adatoms on monolayer PtS₂, with what is put in changing", "Monolayers with Na as an adatom, with the host changing"], "method": "Plane-wave PAW DFT in our DFT code, on a free-standing monolayer that repeats only in its plane, with no symmetry and no vibrations. r²SCAN+rVV10 made 72 rough relaxations in a cell of 36 sites at one k-point, from different sites, remade bonds, random moves and net spins, and from the lowest neutral shapes among 120 relaxations in a learned potential. The search had no starts from the learned potential PET-MAD. In 3,051 other cases its starts gave a neutral form over 0.1 eV (4% of a typical gap) below the other first starts' in 1.0%, and such a form of another defect in 2.4%. That test covered only neutral states. r²SCAN+rVV10 relaxed the lowest few at each charge in the main cell of 75 sites at Γ, and HSE06, which has no dispersion here, relaxed the lowest few of those, and each charge's shape at the next. r²SCAN+rVV10 also tried HSE06's lowest. rev-vdW-DF2 relaxed only r²SCAN+rVV10's lowest, or failing that HSE06's. Each of these three functionals has its own lattice, which is held. Forces were brought under 0.025 eV/Å. The charges from −2 to +2 were tried. The screened hybrid is a single point on HSE06's structure. It is r²SCAN with a share of exact exchange that follows the sheet's calculated screening, from 7% at short range to 100% at long range. Spin–orbit coupling is only in the values that name it, which are single points with any moment along the normal. Each listed charge's lowest state in the main cell was tested by our DFT code's search for lower electronic states. A charged cell is corrected to a lone defect by our own form of the dielectric-slab correction (after Komsa and others, Phys. Rev. X 4, 031044), with r²SCAN+rVV10's static polarisabilities and the far atoms' potentials.", "lab_check_and_known_error": "This kind missed its lab check for levels, sites and ionisation energies, and passed it for the type of doping. The levels were measured by tunnelling in Mo and W dichalcogenides on substrates, while these sheets are free, and are themselves uncertain by 0.1 to 0.35 eV. With spin–orbit shifts added, HSE06's one-electron levels missed 21 measured depths by 0.30 eV on average (14% of the gap, against a mark of 10%), mostly by being shallower, and ordered 87% of clearly different pairs rightly. Its charge transition levels missed 12 by 0.29 eV (15%), the screened hybrid's by 0.27 (14%), and both ordered only 55% rightly. HSE06 had the measured type of doping in 24 of 26 cases, and the site, shape or spin in 10 of 14, some of them measured on thicker crystals, and two hosts' ionisation energies missed by 3% on average. Before doubtful measurements were set aside those were 25 of 29, 10 of 15 and, for three hosts, 6%. No formation energy was checked against a measurement. In r²SCAN+rVV10, and mostly in Mo and W dichalcogenides, a cell about twice as large moved formation energies and levels by 0.02 eV on average (under 1% of the mean energy or gap), though a shallow carrier's can move by 0.2. In that functional VASP repeated 49 formation energies to 0.02 eV on average (0.7% of their mean size), and 99 levels to under 0.01 eV (0.3% of the gap). In 59 cases from across this kind, a search with three times the starts found an HSE06 state that was over 0.1 eV lower (4% of a typical gap) at 10 of 195 charges, by up to 0.85 eV, though at none in a Mo or W dichalcogenide.", "definitions": "A defect counts as named while its guests stay near their sites and no other atom leaves its own by most of a bond. Other defects of the same atoms, such as swaps, weren't searched in full. Charge transition levels are thermodynamic, between the lowest shapes and spins found at each charge, and include the weakly screened energy of charging a sheet in vacuum. Of the band gaps, only the screened hybrid's and G₀W₀'s have that energy too, so a level just beyond another method's edge (a negative depth) can be inside a free sheet's gap. The screened hybrid's depths can be a few tenths of an eV too large, as its gap is mostly wider than G₀W₀'s and lacks spin–orbit coupling. A substrate or a dielectric would narrow the gap, and make donors and acceptors shallower. A carrier spreads over the cell if its mean weight on the outer half of the atoms is over 60% of that on all. A charge that is only such a carrier isn't counted, and a method that doesn't hold a charge has no value for its levels. A defect that is positive at mid-gap acts as a donor, and one that is negative as an acceptor, while a neutral one may still be a deep trap. There two charges are given where a level lies within 0.1 eV, and a neutral defect's spread carrier counts as given up. The screening length is 2π times the in-plane polarisability. One-electron levels are Kohn–Sham eigenvalues above that method's valence band, aligned by the far atoms with no charge correction. They're among the ten bands on either side of the last filled one, less those that spread over the cell. Without spin or spin–orbit coupling each holds two electrons. HSE06's solid reservoirs have r²SCAN+rVV10's cells, which are scaled to its own minimum unless they hold layers, chains or molecules. In a limit that is rich in one of the host's elements, the monolayer sets the other's, and no further compound is considered. A method in which the monolayer is unstable against its elements has no such limits. Heights count from the bent sheet, and nearest atoms are in Å from the defect's middle, with z along the normal. Moments are Hirshfeld's. A small v is a vacancy.", "notes": ["HSE06 suits metals poorly, so its formation energies that rest on metallic Pt are less sure, though the levels don't rest on that. In HSE06, r²SCAN+rVV10 and rev-vdW-DF2 that metal has a cohesion of about 4.9, 6.1 and 5.9 eV an atom.", "Na_ad(0) is counted, in r²SCAN+rVV10 and the runs that start from it, with another shape. There: One Na lies 2.00 Å beyond the sheet's outer plane of atoms, in line with a site of S on the sheet's far side along the normal, with 3 S at 2.80 Å.", "Na_ad(-1) has another spin within 0.05 eV in HSE06, so its spin is undecided.", "Na_ad(-1) has opposed moments in HSE06, which favours them, so it may be a broken-symmetry stand-in for the true spin state. Its largest moment is 0.4 μB there, and 0.0 in r²SCAN+rVV10.", "At the charge +2, r²SCAN+rVV10 didn't hold a further hole at the defect.", "In r²SCAN+rVV10 the level to the charge -2 lies well inside the conduction band, and isn't listed.", "In the screened hybrid the charge -1 is stable over less than 0.15 eV, which is within the method's error."], "host_values": {"lattice_constants_Å": {"HSE06": [3.525], "r²SCAN+rVV10": [3.524], "rev-vdW-DF2": [3.551]}, "bonds_in_HSE06_Å": {"Pt–S": [2.38]}, "band_gap_eV": {"HSE06": 2.69, "screened hybrid": 3.16, "r²SCAN+rVV10": 2.06, "rev-vdW-DF2": 1.76, "r²SCAN+rVV10 with spin–orbit coupling": 2.02, "G₀W₀ from r²SCAN, on HSE06's structure": 3.03}, "valence_band_from_the_vacuum_eV": {"HSE06": -7.02, "screened hybrid": -7.26, "r²SCAN+rVV10": -6.68, "rev-vdW-DF2": -6.56, "r²SCAN+rVV10 with spin–orbit coupling": -6.6}, "static_screening_length_in_r²SCAN+rVV10_Å": 37.1, "carriers_trapped_by_the_perfect_sheet": {"about": "In the same cells and methods, the sheet with no defect was searched for a pair of holes or of electrons that traps itself, from joined atoms and broken bonds, and in HSE06 for a single carrier, from a few distortions. A positive depth means that they are lower trapped than in the band, and a negative one that the state is metastable. No barrier to trapping was calculated, and none of this was checked against a measurement.", "states": [{"carriers": "an electron", "structure_in_HSE06": "No bond is made or broken. The largest moment is 0.37 μB, on Pt.", "transition": "(0/-1)", "below_the_conduction_band_eV": {"HSE06": -0.29, "screened hybrid": 0.0}}, {"carriers": "a hole", "structure_in_HSE06": "No bond is made or broken. The largest moment is 0.27 μB, on S.", "transition": "(+1/0)", "above_the_valence_band_eV": {"HSE06": -0.38}}]}, "formation_energy_eV_per_formula_unit": {"HSE06": -1.43, "r²SCAN+rVV10": -1.1, "rev-vdW-DF2": -0.99}}, "formation_energy_when_neutral_eV": {"caution": "Some of these results are doubtful; see the notes after them.", "from bcc Na": {"HSE06": -0.63, "r²SCAN+rVV10": -0.86, "rev-vdW-DF2": -0.79}, "notes_on_the_results": {"caution": ["At the charge 0, r²SCAN+rVV10 has another shape or spin than HSE06, and rev-vdW-DF2 starts from that."]}}, "energy_released_as_the_free_neutral_atom_joins_the_sheet_eV": {"HSE06": 1.68, "r²SCAN+rVV10": 1.99, "rev-vdW-DF2": 1.81}, "charge_with_the_Fermi_level_at_mid_gap": {"HSE06": "+1", "screened hybrid": "+1", "r²SCAN+rVV10": "+1", "rev-vdW-DF2": "+1"}, "charges_stable_within_the_gap": {"HSE06": [1, 0], "screened hybrid": [1, 0, -1]}, "charge_transition_levels": [{"transition": "(+1/0)", "caution": "Some of these results are doubtful; see the notes after them.", "from_the_vacuum_eV": {"HSE06": -5.05, "screened hybrid": -5.1, "r²SCAN+rVV10": -5.15, "rev-vdW-DF2": -5.29, "r²SCAN+rVV10 with spin–orbit coupling": -5.13}, "above_the_valence_band_eV": {"HSE06": 1.97, "screened hybrid": 2.17, "r²SCAN+rVV10": 1.53, "rev-vdW-DF2": 1.27, "r²SCAN+rVV10 with spin–orbit coupling": 1.47}, "below_the_conduction_band_eV": {"HSE06": 0.72, "screened hybrid": 1.0, "r²SCAN+rVV10": 0.54, "rev-vdW-DF2": 0.49, "r²SCAN+rVV10 with spin–orbit coupling": 0.55}, "notes_on_the_results": {"caution": ["At the charge 0, r²SCAN+rVV10 has another shape or spin than HSE06, and rev-vdW-DF2 starts from that."]}}, {"transition": "(0/-1)", "caution": "Some of these results are doubtful; see the notes after them.", "from_the_vacuum_eV": {"HSE06": -4.12, "screened hybrid": -4.17, "r²SCAN+rVV10": -4.3, "rev-vdW-DF2": -4.46, "r²SCAN+rVV10 with spin–orbit coupling": -4.28}, "above_the_valence_band_eV": {"HSE06": 2.9, "screened hybrid": 3.09, "r²SCAN+rVV10": 2.38, "rev-vdW-DF2": 2.1, "r²SCAN+rVV10 with spin–orbit coupling": 2.32}, "below_the_conduction_band_eV": {"HSE06": -0.21, "screened hybrid": 0.07, "r²SCAN+rVV10": -0.32, "rev-vdW-DF2": -0.34, "r²SCAN+rVV10 with spin–orbit coupling": -0.31}, "notes_on_the_results": {"caution": ["The defect overlaps its images, so this value depends on the cell's size. In r²SCAN+rVV10 it moves by +0.18 eV from Γ to the zone's boundary. In HSE06 and the screened hybrid the perfect sheet's own level for trapped electrons is deeper than this one or within 0.2 eV of it, so in this step the defect holds them little better, if at all. At the charge 0, r²SCAN+rVV10 has another shape or spin than HSE06, and rev-vdW-DF2 starts from that."]}}], "agreement_of_the_methods": "HSE06, r²SCAN+rVV10 and rev-vdW-DF2 agree on the sign of the formation energy from the elements, and span 0.23 eV, or 27% of the largest. HSE06, screened hybrid, r²SCAN+rVV10 and rev-vdW-DF2 agree on its charge at mid-gap. From the vacuum, the 4 functionals' (+1/0) levels span 0.24 eV, or 9% of HSE06's gap. From the vacuum, the 4 functionals' (0/-1) levels span 0.34 eV, or 13% of HSE06's gap.", "states": [{"charge": 1, "method": "HSE06", "net_spin_μB": 0, "structure": "One Na lies 2.08 Å beyond the sheet's outer plane of atoms, in line with a site of Pt along the normal, with 3 S at 2.90 Å and 1 Pt at 3.33 Å.", "Bader_charges_e": ["Na +0.92"], "one_electron_levels_in_the_gap_eV": {"HSE06": ["2.61: empty, 57% on S, 39% on Pt"], "r²SCAN+rVV10 with spin–orbit coupling": ["1.93 (×2): empty", "1.98 (×4): empty"]}, "charge_correction_eV": 1.1, "nearest_atoms": ["Na 0.00 0.00 3.31", "S 0.00 2.02 1.23", "S -1.75 -1.02 1.23", "S 1.76 -1.02 1.24", "Pt 0.00 0.00 -0.02"], "next_states_found": [{"higher_by_eV": {"HSE06": 0.02}, "net_spin_μB": 0, "structure": "One Na lies 2.09 Å beyond the sheet's outer plane of atoms, in line with a site of S on the sheet's far side along the normal, with 3 S at 2.90 Å."}]}, {"charge": 0, "method": "HSE06", "net_spin_μB": 1, "structure": "One Na lies 1.84 Å beyond the sheet's outer plane of atoms, in line with a site of Pt along the normal, with 3 S at 2.76 and 2.81 (×2) Å and 1 Pt at 3.12 Å.", "largest_moments_μB": ["Pt 0.40", "S 0.23", "S 0.18"], "Bader_charges_e": ["Na +0.90"], "one_electron_levels_in_the_gap_eV": {"HSE06": ["0.00: up, filled, 79% on S, 20% on Pt", "1.60: up, filled, 63% on S, 36% on Pt", "0.26: down, filled, 79% on S, 21% on Pt"], "r²SCAN+rVV10 with spin–orbit coupling": ["1.73: filled", "1.95: empty"]}, "nearest_atoms": ["Na 0.00 0.00 3.07", "S 1.90 -1.09 1.39", "S -1.84 -0.95 1.17", "S -0.10 2.07 1.17", "Pt -0.06 0.04 -0.05"], "next_states_found": [{"higher_by_eV": {"HSE06": 0.01}, "net_spin_μB": 1, "structure": "One Na lies 1.99 Å beyond the sheet's outer plane of atoms, in line with a site of S on the sheet's far side along the normal, with 3 S at 2.75 and 2.82 (×2) Å."}, {"higher_by_eV": {"HSE06": 0.06}, "net_spin_μB": 1, "structure": "One Na lies 2.00 Å beyond the sheet's outer plane of atoms, in line with a site of S on the sheet's far side along the normal, with 3 S at 2.81 Å."}]}, {"charge": -1, "method": "HSE06", "net_spin_μB": 0, "structure": "One Na lies 1.88 Å beyond the sheet's outer plane of atoms, in line with a site of S on the sheet's far side along the normal, with 3 S at 2.72 (×2) and 2.75 Å.", "largest_moments_μB": ["Pt 0.40", "Pt -0.36", "S 0.23", "S -0.18", "S -0.17", "S 0.14"], "Bader_charges_e": ["Na +0.87"], "one_electron_levels_in_the_gap_eV": {"HSE06": ["0.26: up, filled, 79% on S, 21% on Pt", "1.65: up, filled, 59% on S, 37% on Pt", "0.12: down, filled, 77% on S, 22% on Pt", "1.87: down, filled, 62% on S, 37% on Pt"], "r²SCAN+rVV10 with spin–orbit coupling": ["1.81 (×2): filled"]}, "charge_correction_eV": 0.53, "nearest_atoms": ["Na 0.00 0.00 3.13", "S 0.05 -2.07 1.38", "S -1.71 0.88 1.22", "S 1.82 0.84 1.26", "Pt 0.06 1.86 -0.01", "Pt -1.73 -1.20 0.06"], "next_states_found": [{"higher_by_eV": {"HSE06": 0.0}, "net_spin_μB": 2, "structure": "One Na lies 1.87 Å beyond the sheet's outer plane of atoms, in line with a site of S on the sheet's far side along the normal, with 3 S at 2.71 (×2) and 2.76 Å."}, {"higher_by_eV": {"HSE06": 0.05}, "net_spin_μB": 0, "structure": "One Na lies 1.96 Å beyond the sheet's outer plane of atoms, in line with a site of S on the sheet's far side along the normal, with 3 S at 2.75 Å."}]}], "lowest_neutral_shapes_of_the_search": [{"method": "r²SCAN+rVV10, roughly, in the small cell", "above_the_lowest_eV": 0.0, "net_spin_μB": 1, "structure": "One Na lies 1.94 Å beyond the sheet's outer plane of atoms, in line with a site of S on the sheet's far side along the normal, with 3 S at 2.78 Å."}, {"method": "r²SCAN+rVV10, roughly, in the small cell", "above_the_lowest_eV": 0.02, "net_spin_μB": 1, "structure": "One Na lies 1.93 Å beyond the sheet's outer plane of atoms, in line with a site of Pt along the normal, with 3 S at 2.79 (×2) and 2.80 Å and 1 Pt at 3.19 Å."}], "run_times": ["r²SCAN+rVV10 single point in our DFT code (36 atoms): 13 s on 4 vCPUs (AMD EPYC).", "r²SCAN+rVV10 rough relaxations of the search, up to eight in turn, in our DFT code, 15 runs (37 atoms): 26 to 4,298 s each on 4 vCPUs (AMD EPYC 9755).", "relaxations with a learned potential, and not DFT (37 atoms): 4 s on one shared H100.", "r²SCAN+rVV10 single point in our DFT code, 5 runs (75 to 76 atoms): 23 to 95 s each on 16 vCPUs (AMD EPYC, AMD EPYC 9755).", "r²SCAN+rVV10 relaxation in our DFT code, 10 runs (76 atoms): 52 to 1,189 s each on 16 vCPUs (AMD EPYC 9755, AMD EPYC 9845, Intel Xeon Platinum 8488C).", "HSE06 single point in our DFT code (75 atoms): 12 s on one H200.", "HSE06 relaxation in our DFT code, 11 runs (76 atoms): 10 to 33 s each on one H100.", "HSE06 search for a lower electronic state in our DFT code, 5 runs (76 atoms): 20 to 37 s each on one H100.", "r²SCAN+rVV10 search for a lower electronic state in our DFT code, 5 runs (76 atoms): 183 to 449 s each on 16 vCPUs (AMD EPYC 9755).", "screened hybrid single point in our DFT code (75 atoms): 20 s on one H200.", "screened hybrid single point with a search for a lower electronic state in our DFT code, 3 runs (76 atoms): 27 to 67 s each on one H100.", "rev-vdW-DF2 single point in our DFT code (75 atoms): 12 s on 16 vCPUs (AMD EPYC).", "rev-vdW-DF2 relaxation with a search for a lower electronic state in our DFT code, 3 runs (76 atoms): 55 to 121 s each on 16 vCPUs (AMD EPYC 9755).", "r²SCAN+rVV10 spin–orbit single point in our DFT code (75 atoms): 12 s on one H200.", "r²SCAN+rVV10 spin–orbit single point with a search for a lower electronic state in our DFT code, 3 runs (76 atoms): 14 to 23 s each on one H100."]}